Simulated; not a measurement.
{"formula": "Tl2Ca2US6", "space_group": "C2/m", "property": "refractive index and optical absorption", "method": {"name": "r²SCAN+rVV10 by independent particles, moved to HSE06's gap, without excitons, local fields, phonons or spin–orbit coupling", "program": "dft", "known_error": "In our tests on 54 crystals with direct gaps over 1.2 eV, it missed the refractive index measured below the gap by 3% on average, while Abbe numbers were about a quarter too high, and absorption near the edge was often only half the measured."}, "notes": ["The onsets share the error of HSE06's gap. In our three tests on gaps that end in an empty f level, HSE06 without spin–orbit coupling lay 0 to 1.1 eV above the measured optical gap.", "Coordinates of k are in the reciprocal axes of the conventional cell.", "The remaining notes are on the crystal's structure and ground state.", "Without spin–orbit coupling, a narrow gap in r²SCAN+rVV10 of a compound of Sb, Te, Hg or Tl can be too wide as well as too narrow.", "With spin–orbit coupling a gap in r²SCAN+rVV10 is usually too narrow, so it needn't be nearer the real one than the gap without."], "caution": "Some of these results are doubtful; see the notes after them.", "structure": {"cell": {"a": 6.944, "b": 11.933, "c": 7.691, "beta": 108.1}, "sites": [["Tl", "4g", 0, 0.1724, 0], ["Ca", "4h", 0, 0.334, 0.5], ["U", "2c", 0, 0, 0.5], ["S", "4i", 0.2321, 0, 0.2963], ["S", "8j", 0.2201, 0.1525, 0.6988]], "relaxed_in": "r²SCAN+rVV10", "starting_structure": "a calculated one from the Alexandria database"}, "values": {"refractive_index_at_long_wavelengths": 2.44, "electronic_permittivity": 5.97, "refractive_index_at_589_nm": 2.66, "refractive_index_at_589_nm_by_polarisation": {"at 5° from a": 2.55, "along b": 2.72, "nearly perpendicular to the ab plane": 2.72}, "birefringence_at_long_wavelengths": 0.122, "birefringence_at_589_nm": 0.168, "abbe_number": null, "onset_of_direct_absorption_at_1_per_μm_eV": 2.65, "onset_above_band_gap_eV": 0.45, "onset_of_direct_absorption_at_10_per_μm_eV": 2.97, "direct_absorption_at_589_nm_per_μm": 0, "efficiency_of_an_ideal_solar_cell_0.5_μm_thick_by_direct_absorption_percent": 9.3}, "ground_state": {"method": "r²SCAN+rVV10", "program": "dft", "energy_above_hull_meV_per_atom": 60, "magnetic_order": "none"}, "notes_on_the_results": {"notes": ["Every transition is moved up by 1.10 eV, which makes the least direct gap 2.27 eV, as in HSE06. The band gap in HSE06 is 2.20 eV, and without phonons nothing is absorbed between the two.", "The transition across r²SCAN+rVV10's least direct gap, at a point near k = (0, 0.67, 0.5), is forbidden or nearly so: its Kane energy 2|p|²/m is under 0.01 eV. The first transition at that point whose mean Kane energy is 1 eV or more lies 2.44 eV higher.", "Direct absorption that is under 1 per μm, but can still matter in a thick piece, begins at the least direct gap of 2.27 eV.", "Some polarisation reaches 1 per μm at 2.60 eV, and at 2.80 eV all of them do, a spread of 0.19 eV. The first polarisation lies perpendicular to the bc plane and the last at 17° from c, 71° apart.", "Up to 9 eV, the mean ε₂, smoothed by 0.1 eV, has peaks of 7.0 at 3.6 eV, 9.5 at 5.7 eV and 7.3 at 6.9 eV.", "The mean index rises by 0.2619 from 656 to 486 nm, for an Abbe number of 6.3, which doesn't count, since the crystal absorbs at or near those wavelengths.", "Sunlight (AM1.5G) offers 10.6 mA/cm² above the band gap of 2.20 eV, of which a film 500 nm thick on a mirror, with no reflection at its front, absorbs 5.3 by direct transitions. With only the radiative loss of a perfect absorber with that gap, a film's efficiency would be 9.3%.", "With an empty 5f shell, the real absorption can begin far under HSE06's gap. UO₃'s begins about 1 eV under it (Wei et al., Chem. Sci. 16, 6744, 2025), and uranyl salts absorb from 2.5 eV (Skrodzki et al., Sci. Rep. 8, 11629, 2018), though our HSE06 gives UO₂F₂ a gap of 5.0 eV. If p, d or f levels of Tl and uranium form a band edge, spin–orbit coupling mixes them, which can brighten a weak or forbidden transition, though not one that parity forbids, and can shrink the spread between polarisations. r²SCAN+rVV10 misplaces the f levels of uranium, so the transitions from or to them are unreliable.", "Spin–orbit coupling, which is left out, narrows the least direct gap by 0.24 eV, and may move the onsets by as much. The absorption at 589 nm could then be much stronger."]}, "run_times": {"this_property": ["HSE06 single point with band energies (11 atoms, 63 k-points, bands at 8 k-points): 5.1 min on 16 vCPUs (AMD EPYC).", "r²SCAN+rVV10 single point with independent-particle optics (11 atoms, 63 k-points, 125 bands, k·p interpolation between the k-points): 2.2 min on 4 vCPUs (Intel Xeon).", "r²SCAN+rVV10 single point with independent-particle optics (11 atoms, 63 k-points, 1 k-point for the optics, 40 empty bands): 52 s on 4 vCPUs (Intel Xeon).", "Together these used 95 vCPU-minutes."]}}